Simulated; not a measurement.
{"formula": "CaNiUS3", "space_group": "Cmcm", "property": "orbital make-up of the electronic states", "method": {"name": "r²SCAN, with Löwdin's projections of the states", "program": "our DFT code", "known_error": "In our tests on 61 crystals, our DFT code and VASP agreed within 0.05 eV on a centre and 1 point on a share nine times in ten, but another choice of orbitals often changes a share by 10 to 60% of itself, and typically moves a centre by 0.1 eV, or by 0.3 for an early metal's d and 0.7 for a metal's p."}, "notes": ["Our DFT code projects the states on free atoms' orbitals, made orthogonal by Löwdin's method, and our own script averages over energy, so counts and shares are approximate.", "A shell's centre is the mean energy of the middle 80% of its filled states, over all its element's atoms, and its marks are the means around their 10% and 90% points. Its count includes its share of the bonds, so a formally empty shell has one too.", "Energies are from the valence-band top, and states are counted down to −12 eV, or −17 for U 6d and S 3p. A shell may have gaps between its marks, so its centre is a mean and needn't be a level. Weight in a distant band can pull a mark far out, and the centre too.", "In reality the 5f states of U are much changed by spin–orbit coupling and by correlation, which are left out, so their figures are only a rough guide.", "The shares of the highest filled and the lowest empty state are means over any states that are degenerate with them. Those within 0.3 eV can differ, since a flatter band nearby can outweigh that state.", "The rest of the states lies in shells that aren't named, such as most elements' outer s, or in no orbital, as between the atoms. Most metals' empty p shells aren't projected on, so their neighbours' counts and shares take in part of that weight.", "The empty d shell of Ca is projected on for the shares, and not for the counts.", "The d shells of Ca and U are wide enough to take in part of the neighbours' states, so their weight in the filled states can be too high.", "The remaining notes are on the crystal's structure and ground state.", "A partly filled 5f shell has several states in r²SCAN, and a calculation can end in one that is up to 0.1 eV per atom above the lowest, with another gap and another ranking of the magnetic orders.", "The ground state's moments on uranium are the spins alone, without the orbital moments that spin–orbit coupling brings. The real moments on uranium, and their order, may be quite different, or they may vanish.", "r²SCAN puts the filled 5f levels of uranium too high and the empty ones too low, so the real gap may be much wider than r²SCAN's.", "r²SCAN can choose the wrong magnetic order, or give one to a crystal that really has none."], "structure": {"cell": {"a": 3.822, "b": 12.449, "c": 10.219}, "sites": [["Ca", "4c", 0, 0.2516, 0.25], ["Ni", "4c", 0, 0.5232, 0.25], ["U", "4a", 0, 0, 0], ["S", "4c", 0, 0.9213, 0.25], ["S", "8f", 0, 0.3577, 0.5821]], "relaxed_in": "r²SCAN", "starting_structure": "a calculated one from the Alexandria database"}, "values": {"filled_shells": {"Ni 3d": {"electrons_per_atom": 8.9, "centre_eV": -1.67, "lower_mark_eV": -4.2, "upper_mark_eV": -0.7}, "U 6d": {"electrons_per_atom": 2.6, "centre_eV": null, "lower_mark_eV": null, "upper_mark_eV": -1.2}, "U 5f": {"electrons_per_atom": 3.0, "centre_eV": -0.95, "lower_mark_eV": -3.6, "upper_mark_eV": -0.4}, "S 3p": {"electrons_per_atom": 4.7, "centre_eV": -4.37, "lower_mark_eV": -5.8, "upper_mark_eV": -2.4}}, "shares_within_0.3_eV_of_the_valence_band_top_percent": {"U 5f": 52, "Ni 3d": 29, "S 3p": 11, "Ca 3d": 2, "U 6d": 2, "the rest": 3}, "shares_within_0.3_eV_of_the_conduction_band_bottom_percent": {"U 5f": 66, "Ni 3d": 13, "S 3p": 8, "U 6d": 7, "Ca 3d": 4, "the rest": 2}, "shares_of_the_highest_filled_state_percent": {"U 5f": 46, "Ni 3d": 30, "S 3p": 18, "Ca 3d": 1, "the rest": 5}, "shares_of_the_lowest_empty_state_percent": {"U 5f": 63, "Ni 3d": 20, "U 6d": 8, "S 3p": 5, "Ca 3d": 3, "the rest": 2}, "other_spins_edge_below_the_valence_band_top_eV": 0.43, "other_spins_edge_above_the_conduction_band_bottom_eV": 0.38, "top_and_bottom_have_opposite_spins": false}, "ground_state": {"method": "r²SCAN", "program": "our DFT code", "energy_above_hull_meV_per_atom": 33, "magnetic_order": "ferrimagnetic"}, "notes_on_the_results": {"notes": ["Part of U 6d lies far down, among the s bands, which pull its lower mark down to −13.9 eV, and can pull its centre too, which comes out at −5.26 eV, so neither is given as a value."]}, "run_times": {"this_property": ["Our DFT code, r²SCAN single point with density of states, 2 runs (12 atoms, 192 k-points, 1,350-point k-mesh for the density of states, spin-polarised): 79 s to 2.8 min each on 16 vCPUs.", "Of these, the runs added for the analysis of the shells (methods run: r²SCAN) used 21 vCPU-minutes.", "Of these, the runs added for the analysis of the band edges (methods run: r²SCAN) used 44 vCPU-minutes.", "A calculation may also rest on runs that weren't added for it."]}}